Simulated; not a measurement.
{"formula": "KLi3Ca4Cl12", "space_group": "Im-3", "property": "orbital make-up of the electronic states", "method": {"name": "r²SCAN+rVV10, with Löwdin's projections of the states", "program": "our DFT code", "known_error": "In our tests on 61 crystals, our DFT code and VASP agreed within 0.05 eV on a centre and 1 point on a share nine times in ten, but another choice of orbitals often changes a share by 10 to 60% of itself, and typically moves a centre by 0.1 eV, or by 0.3 for an early metal's d and 0.7 for a metal's p."}, "notes": ["Our DFT code projects the states on free atoms' orbitals, made orthogonal by Löwdin's method, and our own script averages over energy, so counts and shares are approximate.", "A shell's centre is the mean energy of the middle 80% of its filled states, over all its element's atoms, and its marks are the means around their 10% and 90% points. Its count includes its share of the bonds, so a formally empty shell has one too.", "Energies are from the valence-band top, and states are counted down to −17 eV. A shell may have gaps between its marks, so its centre is a mean and needn't be a level. Weight in a distant band can pull a mark far out, and the centre too.", "The shares of the highest filled and the lowest empty state are means over any states that are degenerate with them. Those within 0.3 eV can differ, since a flatter band nearby can outweigh that state.", "The empty d shell of Ca is projected on for the shares, and not for the counts.", "The d shell of Ca is wide enough to take in part of the neighbours' states, so its weight in the filled states can be too high.", "The remaining notes are on the crystal's structure and ground state.", "The gap of a halide in r²SCAN+rVV10 is typically 25 to 35% too narrow, by our tests."], "caution": "Some of these results are doubtful; see the notes after them.", "structure": {"cell": {"a": 9.99}, "sites": [["K", "2a", 0, 0, 0], ["Li", "6b", 0, 0.5, 0.5], ["Ca", "8c", 0.25, 0.25, 0.25], ["Cl", "24g", 0, 0.1695, 0.3159]], "relaxed_in": "r²SCAN+rVV10", "starting_structure": "a calculated one from the Alexandria database"}, "values": {"filled_shells": {"K 3p": {"electrons_per_atom": 6.0, "centre_eV": -11.62, "lower_mark_eV": -11.6, "upper_mark_eV": -11.6}, "Cl 3p": {"electrons_per_atom": 5.8, "centre_eV": -1.17, "lower_mark_eV": -2.1, "upper_mark_eV": -0.2}}, "shares_within_0.3_eV_of_the_valence_band_top_percent": {"Cl 3p": 97, "Ca 3d": 2, "the rest": 1}, "shares_within_0.3_eV_of_the_conduction_band_bottom_percent": {"Ca 3d": 4, "Cl 3p": 2, "the rest": 94}, "shares_of_the_highest_filled_state_percent": {"Cl 3p": 99, "the rest": 1}, "shares_of_the_lowest_empty_state_percent": {"Ca 3d": 1, "the rest": 98}}, "ground_state": {"method": "r²SCAN+rVV10", "program": "our DFT code", "energy_above_hull_meV_per_atom": 52, "magnetic_order": "none"}, "notes_on_the_results": {"notes": ["The highest energy at which K 3p holds most of the states is −11.59 eV, and the next band begins 9.25 eV above that.", "The rest of the states lies in shells that aren't named, such as most elements' outer s, or in no orbital, as between the atoms. At the conduction-band bottom it is so large that the named shells are a poor description. Most metals' empty p shells aren't projected on, so their neighbours' counts and shares take in part of that weight."]}, "run_times": {"this_property": ["Our DFT code, r²SCAN+rVV10 single point with density of states, 2 runs (20 atoms, 4×4×4 k-mesh, 8×8×8 k-mesh for the density of states): 11 to 18 s each on 16 vCPUs.", "Of these, the runs added for the analysis of the shells (methods run: r²SCAN+rVV10) used 2.9 vCPU-minutes.", "Of these, the runs added for the analysis of the band edges (methods run: r²SCAN+rVV10) used 4.8 vCPU-minutes.", "A calculation may also rest on runs that weren't added for it."]}}